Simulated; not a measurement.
{"subject": "Segregation of Ta in place of Si to the (131) twin boundary of TiSi2 (C54)", "series": ["Guests in place of Si at the (131) twin boundary of TiSi2 (C54), in which the guest changes", "Ta in place of Si at the grain boundaries of TiSi2 (C54), in which the boundary changes"], "method": "Plane-wave PAW r²SCAN, at a cutoff of 360 eV, with no spin–orbit coupling, zero-point energy or entropy. The periodic cell has 144 sites and one guest for every 0.73 nm² of the boundary, 8.3 Å from its images. Its size is fixed, and its second boundary, whose atoms are held, is 13.7 Å away. The learned potential PET-MAD proposed forms at the boundary from 75 starts. r²SCAN relaxed 7 of those forms, mostly the likeliest to be lowest. The perfect crystal, in a cell of 96 sites, was searched likewise. Throughout, the perfect crystal included, the guest replaces one Si atom. It may prefer another sort of site, which isn't compared here. A guest beside a vacancy wasn't tried, and a large one may lie lower there. Relaxations ran to 0.015 eV/Å, looser than the program's default, on 5 k-points with a Gaussian smearing of 0.25 eV. Each energy is a single point on 27 k-points, at a smearing of 0.15 eV, with a search for lower electronic states, extrapolated to no smearing. In those the program solves a few k-points and interpolates to the rest, which isn't its default, and the search's trials take a coarser mesh. The other cells' meshes are about as dense. The other methods are such single points on r²SCAN's lowest structures, scaled to their own volume of TiSi2: PBEsol (330 eV, lengths × 0.996) and RPBE (330 eV, lengths × 1.0114). Neighbours are an element's atoms up to 1.25 times as far as its nearest. A segregation energy is a form's energy less that of the guest's lowest form in the perfect crystal, so a negative one means that the boundary binds it. Whether the guest would dissolve or precipitate isn't tested.", "known_errors": "In our tests on 6 cases in conducting compounds, twice the area moved the lowest segregation energy by 0.03 eV on average (3% of the mean size, and at most 0.05 eV), and the change in the work of separation by 0.02 eV on average (2% of the mean size, and at most 0.03 eV). Harder searches on other potentials found a form over 0.05 eV lower, in the bulk or at the boundary, in 1 of 20 random cases, and on the faces in 1 of 20. The wider cells were of NiAl, RuAl and TiN, the searches were in those, ZrN and TaN, and neither had a silicide or an antisite.", "lab_check": "Too few measurements could be compared to pass or fail our segregation energies in conducting compounds. Against the only one, a loosely measured free energy in NiAl, r²SCAN bound the guest too strongly, by 438% of the measured size.", "clean_boundary": {"method": "r²SCAN", "crystal": "C54", "disorientation_deg": 66.71, "energy_J_m2": 0.543, "excess_volume_A": -0.03, "work_of_separation_J_m2": 3.09, "roomiest_hole_radius_A": 1.89, "roomiest_hole_radius_in_the_bulk_A": 1.74, "repeat_in_coincidence_cells": 1, "found_by": "A search of 1,175 trials on interatomic potentials, ranked by the learned PET-MAD, varied the grains' slide, the boundary's number of atoms and its repeat, at the crystal's composition. r²SCAN relaxed the lowest candidates, and this is the lowest of those that ended soundly, or the simplest that ties with it."}, "in_the_perfect_crystal": [{"form": "in place of Si", "r²SCAN": {"site_without_the_guest": {"neighbours": "5 Si at a mean 2.66 Å and 5 Ti at a mean 2.67 Å", "Voronoi_volume_A3": 13.9}, "guest_to_neighbours_A": {"Ti": [2.62, 2.62, 2.73, 2.84, 2.85], "Si": [2.64, 2.64, 2.71, 2.72, 2.78, 3.02, 3.03, 3.24, 3.24]}, "guest_Voronoi_volume_A3": 14.5, "largest_move_of_the_host_A": 0.12, "guest_Bader_charge_e": 0.4}}], "at_the_boundary": [{"form": "in place of Si, 0.4 Å from the plane", "such_places_per_nm2": 2.74, "r²SCAN": {"site_without_the_guest": {"neighbours": "6 Si at a mean 2.68 Å and 4 Ti at a mean 2.67 Å", "Voronoi_volume_A3": 14.1}, "guest_off_that_site_A": 0.84, "guest_to_neighbours_A": {"Si": [2.49, 2.59, 2.6, 2.63, 2.63, 2.81, 2.92], "Ti": [2.77, 2.91, 2.92, 3.22, 3.42]}, "guest_Voronoi_volume_A3": 15.3, "largest_move_of_the_host_A": 0.54, "guest_Bader_charge_e": 0.62, "segregation_energy_eV": -1.05}}, {"form": "in place of Si, 0.4 Å from the plane", "such_places_per_nm2": 2.74, "r²SCAN": {"site_without_the_guest": {"neighbours": "5 Si at a mean 2.80 Å and 6 Ti at a mean 2.63 Å", "Voronoi_volume_A3": 14.1}, "guest_off_that_site_A": 0.33, "guest_to_neighbours_A": {"Ti": [2.62, 2.73, 2.74, 2.81, 2.87, 2.87], "Si": [2.69, 2.72, 2.74, 2.76, 2.78, 2.86, 3.3]}, "guest_Voronoi_volume_A3": 14.9, "largest_move_of_the_host_A": 0.25, "guest_Bader_charge_e": 0.31, "segregation_energy_eV": -0.55}}, {"form": "in place of Si, 0.9 Å from the plane (the roomiest site)", "such_places_per_nm2": 2.74, "r²SCAN": {"site_without_the_guest": {"neighbours": "5 Si at a mean 2.64 Å and 4 Ti at a mean 2.63 Å", "Voronoi_volume_A3": 14.2}, "guest_to_neighbours_A": {"Si": [2.51, 2.63, 2.63, 2.8, 2.82, 2.94, 3.05, 3.06], "Ti": [2.61, 2.75, 2.81, 2.9, 3.23]}, "guest_Voronoi_volume_A3": 14.9, "largest_move_of_the_host_A": 0.25, "guest_Bader_charge_e": 0.53, "segregation_energy_eV": -0.46}}, {"form": "in place of Si, 1.4 Å from the plane", "such_places_per_nm2": 2.74, "r²SCAN": {"site_without_the_guest": {"neighbours": "6 Si at a mean 2.67 Å and 4 Ti at a mean 2.64 Å", "Voronoi_volume_A3": 13.8}, "guest_off_that_site_A": 0.38, "guest_to_neighbours_A": {"Si": [2.53, 2.56, 2.62, 2.71, 2.8, 2.84, 2.9, 3.11], "Ti": [2.72, 2.75, 2.79, 2.97]}, "guest_Voronoi_volume_A3": 14.8, "largest_move_of_the_host_A": 0.36, "guest_Bader_charge_e": 0.6, "segregation_energy_eV": -0.42}}, {"form": "in place of Si, 1.9 Å from the plane (the tightest site)", "such_places_per_nm2": 2.74, "r²SCAN": {"site_without_the_guest": {"neighbours": "6 Si at a mean 2.69 Å and 5 Ti at a mean 2.66 Å", "Voronoi_volume_A3": 13.6}, "guest_to_neighbours_A": {"Si": [2.59, 2.61, 2.66, 2.69, 2.77, 2.84], "Ti": [2.6, 2.6, 2.71, 2.79, 2.93]}, "guest_Voronoi_volume_A3": 14.3, "largest_move_of_the_host_A": 0.13, "guest_Bader_charge_e": 0.32, "segregation_energy_eV": -0.32}}, {"form": "in place of Si, 2.7 Å from the plane", "such_places_per_nm2": 2.74, "r²SCAN": {"site_without_the_guest": {"neighbours": "5 Si at a mean 2.63 Å and 5 Ti at a mean 2.67 Å", "Voronoi_volume_A3": 13.7}, "guest_to_neighbours_A": {"Si": [2.58, 2.62, 2.7, 2.7, 2.73, 3.01, 3.04, 3.12], "Ti": [2.61, 2.62, 2.76, 2.83, 2.85]}, "guest_Voronoi_volume_A3": 14.3, "largest_move_of_the_host_A": 0.16, "guest_Bader_charge_e": 0.41, "segregation_energy_eV": -0.3}}], "lowest_form": {"segregation_energy_eV": {"r²SCAN": -1.05, "PBEsol": -0.99, "RPBE": -0.95}, "agreement": "The methods agree on the sign. In r²SCAN, PBEsol and RPBE the boundary binds the guest. They span 0.10 eV, or 10% of the largest."}, "cohesion": {"method": "The cell is parted at the weakest cut that was found for the clean boundary (others may be as weak) by 13 Å of vacuum, with a dipole correction, and relaxed. The change in the work of separation is the guest's energy on the faces less that in its lowest form at the boundary (Rice and Wang's measure), so a positive one strengthens it and a negative one embrittles it. This is ideal brittle parting, with no plasticity, and it matters only as far as the guest gathers there. r²SCAN relaxed 3 of the potential's forms on the faces.", "lab_check": "Too few measurements could be compared to pass or fail our changes to cohesion in conducting compounds. r²SCAN had the right sign for 0 of 2 guests that mechanical tests find to strengthen NiAl's boundaries, or for 2 of 2 with the guest left where the cut finds it. No other compound was checked.", "with_the_guest_in_its_lowest_form_on_or_just_under_either_face": {"form": "in place of Si, 0.4 Å beneath the outermost plane of a face that ends in Si and Ti, though open to the vacuum", "r²SCAN": {"site_without_the_guest": {"neighbours": "5 Si at a mean 2.76 Å and 4 Ti at a mean 2.64 Å"}, "guest_off_that_site_A": 0.32, "guest_to_neighbours_A": {"Si": [2.52, 2.68, 2.69, 2.91, 2.91, 2.94], "Ti": [2.66, 2.75, 2.86, 2.97]}, "largest_move_of_the_host_A": 0.28, "guest_Bader_charge_e": 0.53, "change_in_work_function_eV": -0.06, "segregation_energy_eV": -1.07}, "change_in_work_of_separation_eV_per_guest": {"r²SCAN": -0.03, "PBEsol": -0.01, "RPBE": -0.03}, "at_this_coverage": {"r²SCAN": {"J_m2": -0.01, "percent_of_the_clean_work": -0.2}}, "agreement": "In r²SCAN, PBEsol and RPBE the value is within 0.05 eV of zero."}, "with_the_guest_left_where_that_cut_finds_it": {"form": "in place of Si, 0.3 Å beneath the outermost plane of a face that ends in Si and Ti, though open to the vacuum", "r²SCAN": {"site_without_the_guest": {"neighbours": "4 Si at a mean 2.57 Å and 3 Ti at a mean 2.70 Å"}, "guest_off_that_site_A": 0.66, "guest_to_neighbours_A": {"Si": [2.47, 2.53, 2.57, 2.61, 2.69, 3.01], "Ti": [2.76, 3.04, 3.06]}, "largest_move_of_the_host_A": 0.7, "guest_Bader_charge_e": 0.65, "change_in_work_function_eV": 0.07, "segregation_energy_eV": -0.97}, "change_in_work_of_separation_eV_per_guest": {"r²SCAN": 0.08, "PBEsol": 0.22, "RPBE": 0.12}, "at_this_coverage": {"r²SCAN": {"J_m2": 0.02, "percent_of_the_clean_work": 0.6}}, "agreement": "The methods agree on the sign. In r²SCAN, PBEsol and RPBE it raises the work of this parting, which isn't the easiest. They span 0.14 eV, or 64% of the largest."}}, "structure": {"about": "The lowest form at the boundary, relaxed in r²SCAN, in Å, from the guest outwards. The boundary is normal to z.", "cell": [[6.264, 7.484, 0.0], [-3.506, 7.484, 0.0], [0.0, 0.0, 27.433]], "atoms": "Ta 0.00 0.00 0.00; Si -2.31 0.45 0.80; Si -1.72 -0.52 -1.87; Si 0.86 -0.84 -2.30; Si -0.64 -2.42 0.80; Si 0.66 -0.84 2.40; Ti 1.87 -2.03 0.00; Si 2.72 0.27 0.68; Ti -0.28 1.66 -2.37; Ti -0.62 1.60 2.36; Si -0.76 2.82 -0.09; Ti 1.71 2.64 0.68; Ti -0.52 -2.92 -1.70; Si 2.16 2.13 -1.78; Ti -3.06 -1.84 0.01; Ti -1.83 -1.23 2.83; Si 3.25 -0.53 -1.72; Si 1.86 1.23 2.98; Si -2.70 2.22 -1.80; Ti 3.06 -1.31 2.90; Si -3.08 1.26 3.01; Si 1.96 -3.27 -2.38; Si 1.73 -3.43 2.39; Ti 2.09 0.56 -3.98; Si -0.36 0.15 -4.63; Si -0.57 0.07 4.66; Si -1.63 -1.92 -3.98; Si -4.14 -0.80 -2.18; Si 0.66 3.74 2.88; Si -0.73 -3.73 2.89; Ti 0.29 -4.74 0.67; Si -2.16 -4.34 -0.08; Ti -2.81 0.56 -3.94; Ti 0.85 4.50 -1.69; Si -4.29 -0.83 2.26; Si -2.95 -3.27 -2.34; Si 0.92 3.05 -4.07; Si -3.17 -3.39 2.35; Ti 0.80 -2.30 -4.60; Si 0.78 5.11 0.79; Ti 0.60 -2.41 4.62; Si 3.26 -1.94 -4.01; Si 1.87 -0.28 5.19; Si -1.54 2.69 -4.59; Si -1.74 2.61 4.63; Ti 0.71 2.21 5.21; Si -3.02 -0.26 5.15; Si -0.47 -4.42 -4.05; Si 3.14 2.61 4.61; Si -1.85 -2.78 5.21; Si 3.36 2.69 -4.57; Si 4.30 0.07 4.66; Ti -1.66 -5.78 -2.29; Si 4.53 0.16 -4.60; Si 0.90 1.55 -6.27; Ti -2.02 -5.88 2.27; Si 2.06 -0.96 -6.33; Si -0.37 -1.32 -6.84; Si -2.81 -0.96 -6.32; Si -1.03 -6.92 0.02; Si -0.55 -1.39 6.86; Si -0.47 4.69 5.23; Ti -1.54 1.16 -6.87; Ti 1.96 5.08 4.62; Ti -1.73 1.08 6.90; Ti 2.19 5.17 -4.60; Ti -1.65 -3.46 -6.30; Ti -0.68 -5.28 5.21; Ti -0.27 4.04 -6.31; Si 0.71 0.69 7.51; Ti 3.16 1.09 6.91; Ti 3.35 1.16 -6.85; Ti 1.89 -1.79 7.48; Si 0.79 -3.86 -6.91; Si 0.61 -3.93 6.95; Si 1.99 3.56 6.94; Si 2.17 3.63 -6.90; Si -0.45 3.21 7.45; Ti -3.00 -1.78 7.47; Si -4.17 0.69 7.51; Ti 0.87 0.03 -8.59; Si -0.47 -5.93 -6.26; Si -1.83 -4.26 7.44; Si -0.28 2.50 -8.62; Si 2.05 -2.45 -8.55; Si 0.82 6.10 6.85; Si 1.01 6.18 -6.82; Si -1.57 -0.37 -9.15; Si -2.83 -2.45 -8.55; Si -1.69 -0.43 9.20; Ti -4.01 0.03 -8.58; Ti -0.40 -2.84 -9.12; Si 2.16 2.16 -9.10; Si 2.00 2.09 9.17; Ti -0.54 -2.91 9.16; Si 3.32 -0.36 -9.14; Si -2.72 2.16 -9.10; Si 3.19 -0.42 9.20; Si 0.76 -0.78 9.69; Si -2.89 2.09 9.17; Ti -0.44 1.72 9.78; Si -1.66 -4.99 -8.61; Ti 0.84 4.57 9.16; Ti 0.99 4.64 -9.12; Si 1.90 -3.30 9.76; Si -4.12 -0.78 9.69; Si -2.98 -3.29 9.75; Si -0.32 1.01 -10.82; Si 0.88 -1.53 -10.88; Ti -1.82 -5.77 9.78; Ti -1.48 3.50 -10.88; Si -1.56 -1.86 -11.37; Ti 2.12 0.61 -11.47; Si -4.01 -1.53 -10.88; Ti 1.97 0.55 11.53; Si -1.70 -1.99 11.46; Si -0.48 0.07 11.80; Ti -2.76 0.61 -11.47; Si 0.95 3.07 -11.43; Ti -2.92 0.55 11.53; Ti -2.86 -3.99 -10.88; Si 3.33 -1.86 -11.36; Si 0.86 3.01 11.59; Si 3.19 -1.99 11.46; Ti 0.76 -2.30 12.00; Si -0.43 -4.42 -11.43; Si -1.61 2.81 11.92; Si -0.51 -4.48 11.59; Si 4.40 0.07 11.80; Si 3.28 2.81 11.92; Si -1.70 -6.48 -10.81; Ti -0.28 -0.49 -13.13; Ti 2.14 5.18 12.00; Si 0.80 -2.97 -12.97; Si -1.44 1.89 -13.17; Si 3.44 1.89 -13.17; Si 0.95 1.70 -13.64; Si 2.20 -1.01 -13.69; Si 2.18 4.51 -12.97; Si -2.69 -1.01 -13.69; Ti -1.62 -3.40 -13.68; Ti -0.25 4.08 -13.68; Si -0.43 -5.79 -13.64; Ti 1.10 6.99 -13.13"}, "run_times": ["relaxations with the learned potential PET-MAD, which propose the guest's sites, 3 runs (96 to 144 atoms): 95 to 373 s each on 16 vCPUs (AMD EPYC, Intel Xeon).", "r²SCAN relaxation, 17 runs (96 to 144 atoms): 70 to 1,416 s each on 8 vCPUs (AMD EPYC, AMD EPYC 9755, Intel Xeon).", "r²SCAN single point, with a search for lower electronic states, in the DFT code, 2 runs (96 atoms): 284 to 829 s each on 8 vCPUs (AMD EPYC, Intel Xeon).", "PBEsol stresses of the perfect crystal, for its lattice, in the DFT code (6 atoms): 76 s on 16 vCPUs (AMD EPYC).", "PBEsol single point, with a search for lower electronic states, in the DFT code, 2 runs (96 atoms): 199 to 220 s each on 8 vCPUs (AMD EPYC, AMD EPYC 9755).", "RPBE stresses of the perfect crystal, for its lattice, in the DFT code (6 atoms): 59 s on 16 vCPUs (AMD EPYC).", "RPBE single point, with a search for lower electronic states, in the DFT code, 2 runs (96 atoms): 164 to 506 s each on 8 vCPUs (Intel Xeon).", "r²SCAN single point, with a search for lower electronic states, in the DFT code, 2 runs (144 atoms): 28 to 53 s each on one H200.", "r²SCAN single point, with a search for lower electronic states, in the DFT code, 8 runs (144 atoms): 322 to 1,090 s each on 16 vCPUs (AMD EPYC, Intel Xeon).", "PBEsol single point, with a search for lower electronic states, in the DFT code, 3 runs (144 atoms): 221 to 293 s each on 16 vCPUs (AMD EPYC, Intel Xeon).", "PBEsol single point, with a search for lower electronic states, in the DFT code (144 atoms): 16 s on one H200.", "RPBE single point, with a search for lower electronic states, in the DFT code, 3 runs (144 atoms): 320 to 431 s each on 16 vCPUs (AMD EPYC, Intel Xeon).", "RPBE single point, with a search for lower electronic states, in the DFT code, 2 runs (144 atoms): 17 to 21 s each on one H200.", "PBEsol single point, with a search for lower electronic states, in the DFT code (144 atoms): 26 s on one H100."]}